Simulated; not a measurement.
{"material": "amorphous SiO₂/largely crystalline HfO₂ with an oxide layer of 75% W and 25% Pb", "family": "dipole layers between amorphous silica and largely crystalline hafnia", "design": {"dopant": "Pb", "codopant": "W", "share": 75}, "added_cations_1e14_per_cm2": {"Pb": 1.81, "W": 5.44}, "method": "Learned potentials made this structure. NEP89 quenched the two films, and PET-MAD relaxed them, and then, with every mass set to 25 u, melted the middle of the stack at 5000 K, held it at 3200 K for 4.5 ps, cooled it to 1400 K in 9 ps and then to 100 K, and relaxed it. r²SCAN at 500 eV (PAW, Γ point, dipole correction) then relaxed it for up to 12 steps, towards 0.12 eV/Å. Atoms tagged 0 stayed where the potentials put them, and those tagged 2 moved as one body. The undoped stacks' and crystalline oxides' values were calculated beforehand in the DFT code, with the same PAW files. A threshold shift is the vacuum step of a blank, which is the same stack with a layer of HfO₂, less this stack's.", "check_against_measurements": "This method missed its check: for six elements, differences between mean shifts were 0.32 V off, where 0.25 was allowed and predicting no change gives 0.44. That supports a large change's direction, and not its size. The other quantities are unchecked. No measured shift was compared for Pb. No measured shift was compared for W.", "limits": "There is no silicon channel, gate metal or fixed charge, and the layer was put at the interface by hand. The potentials have no explicit long-range electrostatics. PET-MAD's energies favour large dipoles more than r²SCAN's do, so it probably exaggerates differences between layers. The slab's free faces can set its gap. The melt's height is fixed by an assumed volume for each oxide, which the added thickness mostly repeats.", "note": "This is one small glass. Its step scatters from glass to glass by 0.6 to 1.2 V, depending on the layer, so only the mean of many is a prediction. A state's shares are as the DFT code divides it among the atoms, and another division would give other shares.", "zero_of_the_shifts": "The blank only adds HfO₂ to HfO₂, which should shift nothing, yet its vacuum step lies 0.26 ± 0.05 V from that of the stack with no layer, for an unknown cause. So the zero of these shifts is unsure by about that much, and those from the blank were mostly more negative than the measured ones.", "threshold_shift_of_all_cells_V": {"mean": -0.523, "standard_error": 0.065, "cells": 128, "mean_from_the_stack_with_no_layer": -0.258}, "r2SCAN": {"vacuum_step_hafnia_less_silica_eV": -0.406, "slab_gap_eV": 2.702, "highest_filled_state_shares": {"Si": 0.0, "O": 0.95, "Hf": 0.05, "Pb": 0.0, "W": 0.0}, "lowest_empty_state_shares": {"Si": 0.02, "O": 0.35, "Hf": 0.03, "Pb": 0.29, "W": 0.31}, "threshold_shift_V": -1.526, "largest_force_left_eV_per_angstrom": 0.081, "dopants": {"Pb": {"effective_coordination_number": 4.6, "oxygen_bond_angstrom": 2.476, "share_of_its_oxygens_on_Si": 0.38, "share_of_its_oxygens_on_Hf": 0.54}, "W": {"effective_coordination_number": 4.31, "oxygen_bond_angstrom": 1.821, "share_of_its_oxygens_on_Si": 0.19, "share_of_its_oxygens_on_Hf": 0.56}}, "Si_O_Si_bridges": 45, "oxygens_on_one_Si": 6, "O_O_bonds": 0}, "structure_from_the_learned_potentials": {"cell_angstrom": [10.5, 10.5, 31.0], "elements": "Si O O O O Si Si O O O Si O Si O O Si Si O Si Si O O O O O O O Si O O Si O O O O O O O Si O Si Si O O Si O Si O O O O Si O O O O Si O O O Si O O Si O O Si O O Si Si Si O Hf Hf O O O O O O O O Hf O Hf O O O O O Hf O Hf O Hf O O O O O Hf Hf O O Hf Hf O O O O O Hf Hf O O O O Hf Hf O O O O Hf Hf O O O O Hf Hf O O Hf Hf O Hf Hf O O O Hf O O Pb W O Pb O O O O O O O W W O O W O O O O O W W O O O O", "tags": "0000010110110111001010101011001011000011011001010110110111100001101001002212221211111122212121211221211122121112221111221221121112222221122122111111111111111111111111111111", "positions_angstrom": [[2.89, 8.423, 6.03], [7.888, 6.806, 6.378], [8.286, 2.009, 7.356], [9.665, 8.575, 5.882], [4.387, 8.602, 5.454], [8.631, 1.767, 12.658], [6.776, 9.222, 8.911], [4.327, 3.644, 10.114], [2.26, 3.468, 14.588], [8.072, 8.752, 8.047], [10.394, 10.024, 12.669], [0.318, 5.081, 10.105], [1.938, 3.24, 7.097], [7.228, 10.412, 9.913], [0.16, 4.342, 13.084], [9.32, 5.625, 10.113], [1.843, 8.073, 8.571], [3.144, 2.26, 6.617], [8.514, 7.437, 12.254], [1.388, 6.0, 6.572], [5.77, 1.819, 10.821], [4.971, 0.527, 5.864], [1.853, 7.128, 12.53], [1.742, 9.541, 5.672], [8.593, 4.638, 11.181], [8.966, 5.626, 8.566], [9.101, 7.1, 10.758], [9.07, 4.592, 12.752], [0.643, 9.047, 8.03], [0.4, 2.81, 6.792], [0.073, 1.517, 10.463], [2.182, 4.626, 6.334], [4.323, 7.205, 11.55], [8.335, 3.231, 13.309], [7.006, 9.18, 5.619], [5.868, 2.868, 6.309], [1.496, 6.551, 8.103], [10.315, 5.756, 6.274], [2.757, 6.831, 11.243], [6.166, 8.024, 9.827], [8.16, 8.385, 6.453], [6.442, 0.406, 11.252], [7.324, 0.81, 12.533], [10.125, 0.452, 6.402], [8.85, 5.644, 6.943], [1.241, 2.672, 10.853], [0.329, 9.528, 6.492], [2.222, 7.898, 10.119], [4.987, 1.571, 8.368], [9.187, 2.017, 11.137], [1.46, 5.969, 14.754], [9.874, 1.693, 7.374], [0.402, 0.088, 11.196], [5.385, 9.727, 11.655], [2.157, 7.042, 5.594], [6.903, 7.659, 12.279], [5.65, 8.118, 11.358], [2.604, 5.202, 10.919], [9.291, 8.81, 12.648], [5.635, 9.435, 7.784], [4.702, 1.822, 6.776], [6.578, 3.609, 8.67], [3.113, 8.473, 7.647], [0.974, 4.445, 14.507], [9.739, 0.835, 13.407], [1.97, 3.516, 8.682], [1.596, 4.142, 10.112], [10.328, 1.296, 8.858], [8.047, 4.34, 6.478], [5.428, 2.721, 9.452], [7.188, 3.207, 7.2], [5.518, 9.542, 6.171], [3.447, 2.245, 23.718], [10.446, 0.775, 25.111], [1.914, 7.434, 20.449], [6.943, 2.245, 23.722], [5.192, 4.732, 25.488], [5.198, 7.174, 25.539], [0.394, 8.157, 15.644], [5.199, 9.982, 25.484], [3.361, 8.964, 19.904], [6.74, 1.02, 18.901], [9.611, 1.053, 20.506], [3.504, 10.278, 21.476], [8.948, 8.729, 18.14], [0.063, 4.824, 21.367], [10.444, 4.773, 23.531], [10.441, 7.496, 23.726], [10.452, 10.024, 23.527], [5.021, 8.825, 21.869], [1.699, 9.979, 25.482], [5.166, 7.935, 20.115], [3.444, 4.774, 23.532], [3.252, 4.763, 21.446], [10.445, 2.248, 23.725], [7.099, 4.796, 21.403], [1.702, 8.8, 21.946], [3.445, 7.494, 23.728], [8.693, 4.732, 25.486], [1.494, 9.923, 17.476], [6.949, 7.492, 23.72], [0.339, 8.198, 17.642], [8.404, 7.74, 20.017], [3.783, 6.404, 20.358], [1.699, 1.921, 25.534], [3.448, 0.775, 25.109], [5.172, 2.363, 19.396], [8.691, 7.177, 25.546], [1.546, 5.355, 19.833], [6.712, 8.916, 19.243], [5.197, 4.089, 21.837], [3.451, 10.019, 23.527], [6.945, 6.026, 25.115], [8.693, 3.362, 24.013], [4.982, 3.306, 14.429], [8.784, 8.815, 21.703], [6.959, 8.378, 16.634], [0.158, 8.396, 19.874], [6.944, 0.777, 25.114], [8.694, 8.612, 24.01], [4.595, 1.334, 20.956], [1.692, 4.729, 25.487], [8.699, 9.985, 25.479], [3.604, 4.927, 16.403], [8.532, 2.217, 19.262], [1.694, 8.61, 24.01], [6.907, 3.418, 19.858], [1.52, 3.988, 17.623], [1.694, 0.637, 21.266], [5.193, 1.926, 25.541], [5.194, 3.365, 24.013], [5.198, 8.61, 24.012], [1.689, 7.171, 25.54], [6.946, 10.022, 23.53], [10.44, 6.025, 25.116], [3.036, 5.457, 18.318], [1.697, 3.454, 21.794], [1.696, 3.363, 24.011], [3.442, 6.024, 25.118], [1.638, 6.135, 22.026], [8.693, 1.925, 25.54], [6.946, 4.77, 23.532], [10.461, 9.987, 21.411], [8.759, 3.695, 21.895], [6.578, 5.636, 15.887], [1.494, 2.183, 19.724], [3.91, 3.244, 15.79], [6.635, 6.701, 20.824], [3.838, 2.912, 12.154], [2.026, 7.221, 18.234], [4.922, 2.806, 17.229], [10.105, 6.15, 17.632], [9.089, 6.052, 20.855], [4.871, 6.676, 18.116], [4.36, 9.411, 16.983], [8.732, 3.38, 17.519], [6.489, 6.746, 17.185], [3.15, 0.098, 17.174], [7.67, 6.306, 18.433], [1.166, 9.469, 13.476], [1.624, 7.795, 14.31], [3.612, 1.036, 18.606], [10.348, 4.151, 15.657], [6.917, 0.303, 16.301], [3.154, 8.175, 14.918], [3.741, 3.865, 19.527], [7.514, 10.142, 17.751], [10.241, 4.39, 17.526], [8.991, 0.713, 17.911], [3.171, 1.378, 15.858], [10.065, 3.718, 19.487], [8.792, 6.144, 13.239]]}, "structure_after_r2SCAN": {"cell_angstrom": [10.5, 10.5, 31.0], "elements": "Si O O O O Si Si O O O Si O Si O O Si Si O Si Si O O O O O O O Si O O Si O O O O O O O Si O Si Si O O Si O Si O O O O Si O O O O Si O O O Si O O Si O O Si O O Si Si Si O Hf Hf O O O O O O O O Hf O Hf O O O O O Hf O Hf O Hf O O O O O Hf Hf O O Hf Hf O O O O O Hf Hf O O O O Hf Hf O O O O Hf Hf O O O O Hf Hf O O Hf Hf O Hf Hf O O O Hf O O Pb W O Pb O O O O O O O W W O O W O O O O O W W O O O O", "tags": "0000010110110111001010101011001011000011011001010110110111100001101001002212221211111122212121211221211122121112221111221221121112222221122122111111111111111111111111111111", "positions_angstrom": [[2.89, 8.423, 6.03], [7.888, 6.806, 6.378], [8.286, 2.009, 7.356], [9.665, 8.575, 5.882], [4.387, 8.602, 5.454], [8.639, 1.778, 12.65], [6.776, 9.222, 8.911], [4.311, 3.646, 10.111], [2.209, 3.545, 14.552], [8.072, 8.752, 8.047], [10.419, 10.042, 12.651], [0.318, 5.077, 10.094], [1.938, 3.24, 7.097], [7.221, 10.42, 9.904], [0.16, 4.378, 13.018], [9.324, 5.634, 10.112], [1.843, 8.073, 8.571], [3.144, 2.26, 6.617], [8.528, 7.454, 12.254], [1.388, 6.0, 6.572], [5.776, 1.833, 10.817], [4.971, 0.527, 5.864], [1.87, 7.152, 12.524], [1.742, 9.541, 5.672], [8.578, 4.649, 11.165], [8.966, 5.626, 8.566], [9.107, 7.107, 10.757], [9.061, 4.605, 12.735], [0.643, 9.047, 8.03], [0.4, 2.81, 6.792], [0.075, 1.532, 10.457], [2.182, 4.626, 6.334], [4.338, 7.21, 11.544], [8.338, 3.241, 13.295], [7.006, 9.18, 5.619], [5.868, 2.868, 6.309], [1.496, 6.551, 8.103], [10.315, 5.756, 6.274], [2.767, 6.848, 11.243], [6.174, 8.026, 9.826], [8.16, 8.385, 6.453], [6.44, 0.42, 11.245], [7.336, 0.815, 12.517], [10.125, 0.452, 6.402], [8.85, 5.644, 6.943], [1.243, 2.679, 10.845], [0.329, 9.528, 6.492], [2.232, 7.909, 10.113], [4.987, 1.571, 8.368], [9.189, 2.034, 11.128], [1.377, 6.036, 14.743], [9.874, 1.693, 7.374], [0.399, 0.1, 11.172], [5.384, 9.74, 11.64], [2.157, 7.042, 5.594], [6.921, 7.694, 12.275], [5.659, 8.131, 11.358], [2.604, 5.222, 10.914], [9.339, 8.807, 12.647], [5.635, 9.435, 7.784], [4.702, 1.822, 6.776], [6.578, 3.609, 8.67], [3.113, 8.473, 7.647], [0.911, 4.505, 14.476], [9.752, 0.846, 13.39], [1.97, 3.516, 8.682], [1.603, 4.15, 10.112], [10.328, 1.296, 8.858], [8.047, 4.34, 6.478], [5.419, 2.73, 9.455], [7.188, 3.207, 7.2], [5.518, 9.542, 6.171], [3.289, 2.485, 23.594], [10.288, 1.014, 24.987], [1.757, 7.646, 20.341], [6.784, 2.484, 23.599], [5.033, 4.972, 25.364], [5.039, 7.413, 25.415], [0.348, 8.306, 15.564], [5.04, 10.221, 25.36], [3.193, 9.181, 19.786], [6.58, 1.19, 18.86], [9.511, 1.233, 20.222], [3.342, 10.497, 21.366], [8.789, 8.947, 18.072], [-0.103, 5.046, 21.252], [10.285, 5.012, 23.407], [10.283, 7.736, 23.602], [10.294, 10.263, 23.403], [4.856, 9.046, 21.741], [1.541, 10.218, 25.358], [4.986, 8.131, 20.007], [3.286, 5.013, 23.409], [3.08, 4.977, 21.331], [10.286, 2.487, 23.601], [6.959, 5.014, 21.278], [1.543, 9.035, 21.82], [3.286, 7.733, 23.604], [8.534, 4.972, 25.363], [1.31, 10.158, 17.456], [6.791, 7.732, 23.596], [0.174, 8.414, 17.561], [8.231, 7.971, 19.913], [3.621, 6.614, 20.26], [1.54, 2.16, 25.411], [3.289, 1.014, 24.986], [5.044, 2.592, 19.404], [8.532, 7.416, 25.422], [1.406, 5.544, 19.741], [6.497, 9.098, 19.076], [5.052, 4.283, 21.675], [3.292, 10.258, 23.404], [6.787, 6.266, 24.991], [8.535, 3.602, 23.889], [4.94, 3.387, 14.392], [8.626, 9.061, 21.571], [6.853, 8.596, 16.486], [0.014, 8.616, 19.768], [6.785, 1.016, 24.99], [8.536, 8.852, 23.887], [4.472, 1.552, 20.947], [1.534, 4.968, 25.363], [8.54, 10.225, 25.355], [3.54, 5.036, 16.336], [8.349, 2.38, 19.02], [1.536, 8.849, 23.887], [6.802, 3.626, 19.732], [1.367, 4.244, 17.507], [1.538, 0.88, 21.155], [5.034, 2.165, 25.417], [5.036, 3.604, 23.889], [5.039, 8.85, 23.888], [1.53, 7.41, 25.417], [6.787, 10.262, 23.406], [10.282, 6.264, 24.992], [2.878, 5.653, 18.208], [1.523, 3.673, 21.671], [1.537, 3.602, 23.887], [3.284, 6.264, 24.994], [1.476, 6.361, 21.918], [8.534, 2.165, 25.416], [6.788, 5.01, 23.408], [10.316, 10.209, 21.269], [8.616, 3.936, 21.78], [6.412, 5.841, 15.801], [1.317, 2.394, 19.596], [3.864, 3.352, 15.764], [6.477, 6.921, 20.71], [3.821, 2.943, 12.19], [1.85, 7.416, 18.14], [4.858, 2.941, 17.204], [9.926, 6.353, 17.468], [8.948, 6.286, 20.712], [4.717, 6.868, 18.014], [4.165, 9.502, 17.012], [8.554, 3.582, 17.346], [6.329, 6.971, 17.08], [3.015, 0.242, 17.209], [7.499, 6.497, 18.32], [1.23, 9.524, 13.417], [1.606, 7.848, 14.297], [3.509, 1.215, 18.612], [10.222, 4.226, 15.552], [6.437, 0.522, 16.267], [3.135, 8.18, 14.935], [3.586, 4.075, 19.41], [7.245, 10.324, 17.594], [10.073, 4.592, 17.417], [8.708, 0.909, 17.589], [3.104, 1.491, 15.867], [9.888, 3.939, 19.325], [8.775, 6.151, 13.229]]}, "run_times": ["melt and quench of 2 cells with the learned potential PET-MAD, 64 runs (172 atoms): 2,232 to 5,396 s each on 4 vCPUs (AMD EPYC, Intel Xeon).", "r²SCAN relaxation, 128 runs (172 atoms): 120 to 1,000 s each on 16 vCPUs (AMD EPYC, Intel Xeon).", "HSE06 single point, 4 runs (172 atoms): 479 to 562 s each on 16 vCPUs (AMD EPYC)."]}